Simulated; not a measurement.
{"formula": "HgC4N2H4Cl2", "space_group": "Imma", "property": "band gap under pressure", "method": {"name": "r²SCAN+rVV10, from cells of slightly less and more volume with the shape and atoms relaxed, at 0 K", "program": "dft", "known_error": "In our tests of r²SCAN on nine mostly stiff crystals without moments, the gap's dE/d ln V was on average 1.0 eV from the measured one and its dE/dP 7 meV per GPa, though a soft crystal's error per GPa can be many times that."}, "notes": ["Its molecules, chains or layers are only weakly bound to one another, so the modulus, and any slope per GPa, is rough.", "The slopes leave out spin–orbit coupling, which can change them.", "The remaining notes are on the crystal's structure and ground state.", "Another structure of this formula may hold other molecules, as an isomer does, and then isn't a form of the same compound.", "The gap in r²SCAN+rVV10 is typically 20 to 30% too narrow, by our tests."], "caution": "Some of these results are doubtful; see the notes after them.", "values": {"gap_slope_with_pressure_meV_per_GPa": -177, "gap_slope_with_log_volume_eV": 3.13, "least_direct_gap_slope_with_log_volume_eV": 2.87, "hydrostatic_bulk_modulus_GPa": 17.7}, "structure": {"cell": {"a": 7.142, "b": 7.239, "c": 12.899}, "sites": [["Hg", "4c", 0.25, 0.25, 0.25], ["C", "8i", 0.0964, 0.25, 0.5979], ["C", "8i", 0.1868, 0.25, 0.5022], ["N", "8i", 0.0923, 0.25, 0.4137], ["H", "8i", 0.1769, 0.25, 0.6688], ["H", "8i", 0.1622, 0.25, 0.0052], ["Cl", "8h", 0, 0.0044, 0.1749]], "relaxed_in": "r²SCAN+rVV10", "starting_structure": "a measured one from the Crystallography Open Database"}, "ground_state": {"method": "r²SCAN+rVV10", "program": "dft", "energy_above_hull_meV_per_atom": 312, "band_gap_eV": 2.46, "band_gap_with_spin_orbit_eV": 2.42, "magnetic_order": "none"}, "notes_on_the_results": {"notes": ["With 2% less and more volume (steps of 0.02 in ln V), and the shape and atoms relaxed, the pressure changes by +0.39 and −0.32 GPa, which is a bulk modulus of 17.7 GPa. Each 1% of volume changes a by 0.15%, b by 0.52% and c by 0.34%.", "The r²SCAN+rVV10 gap changes by −66 meV when squeezed and by +59 meV when stretched, so dE/d ln V is 3.13 eV and dE/dP is −176.5 meV per GPa.", "The least direct gap changes by −59 meV when squeezed and by +56 meV when stretched, so its dE/d ln V is 2.87 eV and its dE/dP is −161.7 meV per GPa.", "In this method a strain lowers the structure's energy, so it is mechanically unstable, and these results are for it with its symmetry kept.", "The remaining notes are on the crystal's structure and ground state.", "Its volume ends 5% smaller than in the measured structure from which it began. The calculation leaves out thermal and zero-point expansion.", "Another structure of this formula, a measured one (COD 2203719) in space group C2/m, lies 53 meV per atom below the crystal."]}, "run_times": {"this_property": ["r²SCAN+rVV10 relaxation in a fixed cell, 6 runs (26 atoms, 135 k-points): from 12 s (1 step) to 25 s (7 steps) on 16 vCPUs (AMD EPYC), summing to 1.8 min.", "r²SCAN+rVV10 single point with band energies, 3 runs (26 atoms, 32 k-points, bands at 39 k-points): 8 to 10 s each on 16 vCPUs (AMD EPYC), summing to 27 s.", "Together these used 35 vCPU-minutes."]}}